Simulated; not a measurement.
{"formula": "ZrZn2", "space_group": "Fd-3m", "property": "relaxed structure and ground state", "method": {"name": "rVV10", "program": "VASP 6.6.1", "in_general": "The crystal is relaxed with density functional theory in VASP, a plane-wave PAW code, using rVV10, a nonlocal van der Waals functional, with spin. DFT starts from a learned potential's guess (PET-MAD or PET-OMat) where that lies near the starting structure, and from the starting structure too where the guess goes far. A few collinear magnetic orders are tried wherever a moment survives, and the relaxation keeps the starting symmetry unless such an order lowers it. All this is at 0 K, for perfectly ordered crystals, without zero-point energy, spin–orbit coupling or a Hubbard U. VASP gives the energies, forces and stresses, and our own optimiser moves the atoms and the cell, with the stress corrected for the finite cutoff."}, "values": {"volume_Å3_per_atom": 17.09, "density_g_per_cm3": 7.19, "formation_energy_eV_per_atom": -0.288, "band_gap_eV": 0.0, "magnetic_order": "ferromagnetic", "net_spin_moment_μB_per_formula_unit": 0.82, "largest_atomic_spin_moment_μB": 0.49}, "structure": {"origin_choice": 2, "cell": {"a": 7.43}, "sites": [["Zr", "8a", 0.125, 0.125, 0.125], ["Zn", "16d", 0.5, 0.5, 0.5]], "relaxed_in": "rVV10", "starting_structure": "a measured one from the Crystallography Open Database", "before_relaxation": {"space_group": "Fd-3m", "origin_choice": 2, "cell": {"a": 7.397}, "sites": [["Zr", "8a", 0.125, 0.125, 0.125], ["Zn", "16d", 0.5, 0.5, 0.5]]}}, "measured": ["Measured at an unlisted temperature: a = 7.397 Å (Schreurs et al., Materials Research Bulletin 24, 1141, 1989; COD 1540924). The relaxed volume is 1.3% larger."], "notes_on_the_results": {"notes": ["Relaxed ZrZn₂: space group Fd-3m, 6 atoms in the primitive cell, 17.09 Å³ per atom, 7.19 g/cm³", "Neighbours: Zr has 12 Zn at 3.08 Å and 4 Zr at 3.22 Å. Zn has 6 Zn at 2.63 Å and 6 Zr at 3.08 Å [icosahedron].", "Formation energy: −0.288 eV per atom, from hcp Zr (space group P6_3/mmc) and hcp Zn (space group P6_3/mmc).", "Magnetism: ferromagnetic, with a net moment of 0.82 μB per formula unit (μ₀M = 0.187 T). The moments within atomic spheres, whose radii are about 0.4 of each atom's shortest bond and so grow with it, are Zr 0.49 μB.", "This is the lowest state found from seven collinear starts. On the structure relaxed from parallel spins, rougher runs with fewer k-points give the states these energies in meV per Zr, by the share of Zr–Zr pairs that are opposed: parallel, 0; 1/4 at 3.22 Å and 7/12 at 6.16 Å (0.4 μB on Zr), +18.9; 1/4 at 3.22 Å and 3/4 at 6.16 Å (0.3 μB on Zr), +23; half at 3.22 Å and half at 6.16 Å (0.2 μB on Zr), +33. With each relaxed and with the full k-points, the best other state of short period lies 22 meV per Zr higher. An order that turns over less often, as with two layers up and two down, or unevenly, as with one spin in four, lies closer to parallel spins, at +18.7 meV per Zr with the full k-points, but isn't counted as the best other state. The list leaves out the state without moments, which lies at +36.", "Band gap (rVV10): none, so it is a metal. The density of states at the Fermi level, averaged over about 0.1 eV, is 0.68 per eV per atom. Its spin polarisation is 50%, in favour of the minority spin."]}, "run_times": {"this_calculation": ["VASP, rVV10 single point, 11 runs: from 14 s (6 atoms, 6×6×6 k-mesh, light settings) to 5.5 min (12 atoms, 256 k-points, spin-polarised) on 16 vCPUs, summing to 16 min.", "VASP, rVV10 single point, 2 runs (24 atoms, spin-polarised): 7.5 min (108 k-points, light settings) and 10 min (128 k-points) on 32 vCPUs.", "The learned potential PET-OMat, finite-difference Hessian to precondition DFT's relaxation, 3 runs: from 9 s (12 atoms) to 12 s (6 atoms) on 4 vCPUs (AMD EPYC), summing to 31 s.", "VASP, rVV10 relaxation, 2 runs (spin-polarised, 3 steps): 2.3 min (6 atoms, 6×6×6 k-mesh) and 6.3 min (12 atoms, 108 k-points) on 16 vCPUs.", "VASP, rVV10 relaxation (24 atoms, 48 k-points, spin-polarised, 3 steps): 19 min on 32 vCPUs (AMD EPYC).", "VASP, rVV10 single point with band energies (6 atoms, 8×8×8 k-mesh, bands at 45 k-points, spin-polarised): 1.7 min on 16 vCPUs (AMD EPYC).", "Together these used 26 vCPU-hours."]}}